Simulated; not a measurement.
{"formula": "HgCd(CO3)2", "space_group": "C2/c", "property": "band gap", "method": {"name": "HSE06, without phonons or spin–orbit coupling, but for the values that name the coupling", "program": "dft", "known_error": "In our tests on 31 oxides and halides of Zn, Cd, Ga, In, Ge, Sn or Sb, HSE06's gap was nearly always narrower than the measured one, by 0.55 eV on average."}, "notes": ["HSE06's band edges were sought on its k-mesh, at points where the ground state's bands lie at or near their edges, and where its own levels pointed to a narrower gap. So a place that symmetry doesn't fix is usually taken from those bands, and is only rough.", "The change that spin–orbit coupling makes to the gap is from HSE06 made self-consistent with it.", "Coordinates of k are in the reciprocal axes of the conventional cell."], "structure": {"cell": {"a": 8.093, "b": 9.863, "c": 6.301, "beta": 105.44}, "sites": [["Hg", "4e", 0, 0.1183, 0.25], ["Cd", "4e", 0, 0.6015, 0.25], ["C", "8f", 0.2506, 0.3526, 0.2479], ["O", "8f", 0.1208, 0.4131, 0.1226], ["O", "8f", 0.1272, 0.0797, 0.6279], ["O", "8f", 0.2426, 0.279, 0.749]], "relaxed_in": "r²SCAN", "starting_structure": "a calculated one from the Alexandria database"}, "values": {"band_gap_eV": 3.21, "gap_type": "indirect", "valence_top_at": "near k = (0.18, 1, −0.42)", "conduction_bottom_at": "Γ", "least_direct_gap_eV": 3.51, "least_direct_gap_at": "near k = (0, 0.11, 0)", "band_gap_with_spin_orbit_eV": 3.18, "least_direct_gap_with_spin_orbit_eV": 3.49}, "ground_state": {"method": "r²SCAN", "program": "dft", "energy_above_hull_meV_per_atom": 26, "band_gap_eV": 1.96, "band_gap_with_spin_orbit_eV": 1.94, "magnetic_order": "none"}, "run_times": {"this_property": ["HSE06 single point with band energies, 2 runs (20 atoms): 16 s (18 k-points, bands at 2 k-points) and 61 s (48 k-points, bands at 4 k-points) on 16 vCPUs (Intel Xeon).", "HSE06+SOC single point with band energies (20 atoms, 18 k-points, bands at 2 k-points): 2.4 min on 16 vCPUs (Intel Xeon).", "Together these used 59 vCPU-minutes."]}}